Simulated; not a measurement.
{"formula": "Zn4Se3S", "space_group": "R3m", "property": "point defect", "of": {"defect": "S on Se's site", "site": ["Se", "3a", 0, 0, 0.8081]}, "method": {"name": "HSE06 supercell at one k-point, with the atoms held where r²SCAN left them after a search in PBEsol, and corrected for its size", "program": "VASP 6.6.1, with our DFT code for the band gap and the permittivities, and pydefect 0.10.1 for the correction", "known_error": "This sort of defect wasn't checked systematically, but donors' levels deeper than 0.1 eV were 0.3 eV from measured ones on average, and anion vacancies' 0.5 eV."}, "notes": ["VASP then ran HSE06 on one of the defect's structures and on the perfect cell, with the atoms held. Those are the states that were stable in r²SCAN or might become so, and the hybrid hasn't tested any other charge. The valence-band top is the perfect cell's highest level, moved by r²SCAN's step from its k-point to the true top, and the gap of 2.5 eV is HSE06's by our DFT code.", "An electron that might trap itself beside it wasn't sought. Only the nearest neighbours are listed, so longer bonds may be left out.", "The remaining notes are on the crystal's structure and ground state.", "The gap in r²SCAN is typically 20 to 30% too narrow, by our tests."], "caution": "Some of these results are doubtful; see the notes after them.", "values": {"host_band_gap_eV": 2.47, "stable_charges": [0], "transition_levels": []}, "structure": {"cell": {"a": 3.957, "c": 38.791}, "sites": [["Zn", "3a", 0, 0, 0], ["Zn", "3a", 0, 0, 0.2482], ["Zn", "3a", 0, 0, 0.4966], ["Zn", "3a", 0, 0, 0.7448], ["Se", "3a", 0, 0, 0.3114], ["Se", "3a", 0, 0, 0.5598], ["Se", "3a", 0, 0, 0.8081], ["S", "3a", 0, 0, 0.0602]], "relaxed_in": "r²SCAN", "starting_structure": "a calculated one from the Alexandria database"}, "ground_state": {"method": "r²SCAN", "program": "our DFT code", "energy_above_hull_meV_per_atom": 9, "magnetic_order": "none"}, "notes_on_the_results": {"notes": ["Charges from +2 to −2 were calculated, in a supercell of 56 atoms whose images lie 10.5 Å apart. There, at one mean-value k-point, away from Γ, VASP relaxed 19 defect structures with PBEsol, and then, with r²SCAN, the best at each charge that the defect held. A relaxation stops, often at its first step in the second functional, once it is predicted to gain under 4 meV more in the first or 8 meV in the second, and that gain is counted. One that runs out of steps may have up to 50 meV left. The size correction (after Kumagai and Oba) uses a static permittivity of 9.2 to 9.3 by axis. Of three sites it is on the one that is lowest at a charge of 0, by 0.00 and 0.00 eV in PBEsol. Its other charges were started only there, and on another site its levels may differ.", "The defect is neutral at every Fermi level, with no level found in the gap. No positive state was found to be stable in the gap. No negative state was found to be stable in the gap.", "Counting from the valence-band top, the study from r²SCAN's energies, in the same gap, has no level in the gap.", "At a charge of 0, it has 4 Zn at 2.34 to 2.37 Å, where Se had 4 Zn at 2.44 Å.", "HSE06 often makes so wide a gap too narrow, by a few tenths of an eV or, in the widest, by over 2 eV, so levels may lie further from one edge or both than is given, and one just inside the true gap may be missed."]}, "run_times": {"this_property": ["Our DFT code, r²SCAN single point (8 atoms, 64 k-points): 6 s on 4 vCPUs (Intel Xeon Platinum 8488C).", "Our DFT code, HSE06 single point (8 atoms, 64 k-points): 29 s on 16 vCPUs (AMD EPYC).", "Our DFT code, r²SCAN single point with band energies (8 atoms, 121 k-points, bands at 4 k-points): 11 s on 4 vCPUs (Intel Xeon Platinum 8488C).", "Our DFT code, r²SCAN DFPT Γ-point phonons, permittivity and Born charges with their ground state (8 atoms, 100 k-points, further k-points of its own for the field's response): 3.2 min on 4 vCPUs (AMD EPYC 7R32).", "pydefect, finite-size charge corrections, 15 runs: 2 to 3 s each on 4 vCPUs (AMD EPYC), summing to 37 s.", "Its runs, timed or not, include those on the perfect crystal, and the semilocal search for the defect's structures."]}}